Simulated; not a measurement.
{"formula": "V3Ni", "space_group": "Pm-3n", "property": "electron–phonon coupling and superconductivity", "method": {"name": "An attempt at harmonic phonons and their coupling to the electrons by linear response in r²SCAN, without spin–orbit coupling, and then at the isotropic Eliashberg equations, with an assumed μ* of 0.13, the conventional value (arXiv:cond-mat/9604124), which we take at the phonons' root mean square energy", "program": "dft", "known_error": "In our tests on 39 superconductors it gave 0.3 to 5.5 times the measured transition temperature, and typically 1.3 times, on 20 its λ was typically 1.5 times the value inferred from experiment, and a few metals that hardly superconduct, or don't, got transitions of up to 12 K."}, "notes": ["Spin fluctuations are left out, and if they are strong here they would lower the transition, or remove it.", "In our test, V and two compounds of Ni got three to five times their measured transitions, and other crystals that are rich in V, Cr or Ni may too."], "caution": "Some of these results are doubtful; see the notes after them.", "structure": {"cell": {"a": 4.641}, "sites": [["V", "6c", 0.25, 0, 0.5], ["Ni", "2a", 0, 0, 0]], "relaxed_in": "r²SCAN", "starting_structure": "a calculated one from the Materials Project"}, "values": {"electron_phonon_coupling_lambda": null, "superconducting_temperature_K": null}, "ground_state": {"method": "r²SCAN", "program": "dft", "energy_above_hull_meV_per_atom": 0, "magnetic_order": "antiferromagnetic"}, "notes_on_the_results": {"notes": ["No value is given. The ground state has moments, which a run in PBEsol didn't keep, and this calculation is of the crystal without them.", "The run's numbers follow all the same. They may be far off.", "The DFT code relaxed the crystal again in r²SCAN, where its volume is 0.4% smaller. Linear response gave its harmonic phonons and their coupling to the electrons, on a mesh that stands for a supercell 14 Å wide. The electrons' smearing of 0.4 eV, with which the phonons were calculated, can hide a weak charge-density wave. For the sums over the Fermi surface, the phonons and their coupling were interpolated onto a much denser mesh.", "Coupling: λ = 0.82, with 1.09 states per eV per atom at r²SCAN's Fermi level. The phonons that couple have a logarithmic mean of 25.2 meV and a root mean square of 26.6 meV, so λ⟨ω²⟩ = 581 meV². That product goes inversely as the mass of the atoms that move, so it weighs light atoms most, and compares the strength of scattering only between crystals of like masses. The highest phonon is 42.5 meV.", "Phonons under 24.8 meV give half of λ. By wavevector, the 39% of the zone that couples most strongly gives half. The three lowest of the 24 branches give 9%. By the atoms that move, V gives 0.63 and Ni gives 0.19.", "Transition: the isotropic Eliashberg equations give 11.5 K with an assumed repulsion of μ* = 0.13 at the phonons' root mean square energy, 14.5 K with 0.10 and 8.8 K with 0.16. McMillan's formula gives 11.8 K, and Allen and Dynes's 12.2 K.", "The anisotropic equations, which let the gap vary over the Fermi surface as it can in a clean crystal, and follow the density of states away from the Fermi level, give 11.3 K. At a quarter of that temperature, the middle 90% of the states at the Fermi level have gaps of 1.26 to 2.00 meV, a spread of 42% of their mean.", "The coupling makes the electrons 1 + λ = 1.82 times as heavy, and with that their heat capacity over the temperature is γ = 18.70 mJ/(mol K²) per formula unit. The bands alone give a plasma energy of E = 2.9 eV and a Fermi speed of v = 0.19 × 10⁶ m/s, in the mean over directions. Without defects, the London penetration depth is then ħc√(1 + λ)/E = 93 nm. Mitrović's fit gives a superconducting gap of Δ = 1.83 meV for the isotropic transition, and so a coherence length of ħv/(πΔ(1 + λ)) = 12 nm.", "With an eighth of the points on the mesh for the Fermi surface, λ comes out within 1%, and the transition within 0.1 K. The density of states on the mesh for the Fermi surface is 6% above the converged one, so λ is probably about as much too high. The figure that is given for the states at the Fermi level is the converged one, and not the mesh's. The phonons' own mesh wasn't refined. The phonons were calculated directly at none of the wavevectors that would double the primitive cell, so an instability there could be missed.", "The remaining notes are on the crystal's structure and ground state.", "DFT often gives a metal weak moments that the real one lacks, so this one's may not be real."]}, "run_times": {"this_property": ["r²SCAN single point, 2 runs (8 atoms): 4 s (5×5×5 k-mesh) and 6 s (864 k-points) on 4 vCPUs (AMD EPYC).", "r²SCAN relaxation (8 atoms, 500 k-points, 6 steps): 9 s on 4 vCPUs (AMD EPYC).", "r²SCAN DFPT electron–phonon coupling with its ground state, Boltzmann resistivity and Eliashberg equations (8 atoms, 6×6×6 k-mesh, 3×3×3 q-mesh, 18×18×18 fine k- and q-mesh): 8.0 min on 16 vCPUs (AMD EPYC).", "Together these used 2.2 vCPU-hours."]}}